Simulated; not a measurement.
{"material": "amorphous SiO₂/largely crystalline HfO₂ with an oxide layer of 75% Dy and 25% Y", "family": "dipole layers between amorphous silica and largely crystalline hafnia", "design": {"dopant": "Y", "codopant": "Dy", "share": 75}, "added_cations_1e14_per_cm2": {"Dy": 5.44, "Y": 1.81}, "method": "Learned potentials made this structure. NEP89 quenched the two films, and PET-MAD relaxed them, and then, with every mass set to 25 u, melted the middle of the stack at 5000 K, held it at 3200 K for 4.5 ps, cooled it to 1400 K in 9 ps and then to 100 K, and relaxed it. r²SCAN in our DFT code at 500 eV (PAW, Γ point, dipole correction) then relaxed it for up to 12 steps, towards 0.12 eV/Å. Atoms tagged 0 stayed where the potentials put them, and those tagged 2 moved as one body. The undoped stacks' and crystalline oxides' values were calculated beforehand in our DFT code, with the same PAW files. A threshold shift is the vacuum step of a blank, which is the same stack with a layer of HfO₂, less this stack's. The learned potential is poor for open 4f shells, so it melted Y in place of Dy, and only the DFT relaxation tells the two apart. There Dy is trivalent, with its 4f electrons held in the core, so their levels are left out of the gap.", "check_against_measurements": "This method missed its check: for six elements, differences between mean shifts were 0.32 V off, where 0.25 was allowed and predicting no change gives 0.44. That supports a large change's direction, and not its size. The other quantities are unchecked. Measured with Dy alone, in other stacks: about −0.25 V from a 1 nm cap, of which an unknown share reached the interface (Van Elshocht et al., Journal of Vacuum Science and Technology B 27, 209, 2009). Measured with Y alone, in other stacks: −0.14 V for 0.1 nm of its oxide, and −0.22 V for 0.7 nm (Zheng et al., IEEE Transactions on Electron Devices, 2022).", "limits": "There is no silicon channel, gate metal or fixed charge, and the layer was put at the interface by hand. The potentials have no explicit long-range electrostatics. PET-MAD's energies favour large dipoles more than r²SCAN's do, so it probably exaggerates differences between layers. The slab's free faces can set its gap. The melt's height is fixed by an assumed volume for each oxide, which the added thickness mostly repeats.", "note": "This is one small glass. Its step scatters from glass to glass by 0.6 to 1.2 V, depending on the layer, so only the mean of many is a prediction. A state's shares are as our DFT code divides it among the atoms, and another division would give other shares.", "caution": "Some of these results are doubtful; see the notes after them.", "zero_of_the_shifts": "The blank only adds HfO₂ to HfO₂, which should shift nothing, yet its vacuum step lies 0.26 ± 0.05 V from that of the stack with no layer, for an unknown cause. So the zero of these shifts is unsure by about that much, and those from the blank were mostly more negative than the measured ones.", "threshold_shift_of_all_cells_V": {"mean": -0.321, "standard_error": 0.068, "cells": 128, "mean_from_the_stack_with_no_layer": -0.056}, "r2SCAN": {"vacuum_step_hafnia_less_silica_eV": -2.056, "slab_gap_eV": 3.211, "highest_filled_state_shares": {"O": 0.95, "Si": 0.03, "Hf": 0.0, "Dy": 0.02, "Y": 0.0}, "lowest_empty_state_shares": {"O": 0.39, "Si": 0.0, "Hf": 0.61, "Dy": 0.0, "Y": 0.0}, "threshold_shift_V": 0.265, "largest_force_left_eV_per_angstrom": 0.067, "dopants": {"Dy": {"effective_coordination_number": 5.58, "oxygen_bond_angstrom": 2.277, "share_of_its_oxygens_on_Si": 0.62, "share_of_its_oxygens_on_Hf": 0.38}, "Y": {"effective_coordination_number": 5.54, "oxygen_bond_angstrom": 2.276, "share_of_its_oxygens_on_Si": 0.17, "share_of_its_oxygens_on_Hf": 0.75}}, "Si_O_Si_bridges": 41, "oxygens_on_one_Si": 14, "O_O_bonds": 0}, "structure_from_the_learned_potentials": {"cell_angstrom": [10.5, 10.5, 29.0], "elements": "O O Si O Si O Si O O O O Si O Si O O Si O O O O O O Si O O O O Si O O O Si Si Si O O Si O O Si O Si O O Si Si O O Si O Si Si O Si Si O O O O O O O O O O O Si O O Si Si Hf O O Hf O Hf Hf O O O O O O Hf O Hf O O O O O Hf Hf O Hf Hf O O Hf Hf O O Hf Hf Hf O O Hf O Hf O O O O O O Hf Hf O O O Hf O Hf O O O O O O O O O O O O Hf O O O Hf Hf Dy O O O Dy Dy O O O Dy Y Y O O O Dy Dy O O O", "tags": "11100011000100101010111111001111011110100100110001010000101110011011010122222211221222221121222212211121121121211122221212121121112111112112112111111111111111111111", "positions_angstrom": [[7.072, 2.241, 10.281], [3.209, 5.706, 9.737], [2.208, 6.563, 10.708], [10.055, 2.446, 8.885], [4.059, 4.326, 5.935], [10.076, 6.903, 7.727], [3.778, 6.346, 13.156], [9.268, 4.549, 10.458], [9.13, 8.247, 5.848], [6.52, 6.773, 7.69], [8.006, 0.011, 5.78], [3.702, 1.048, 12.239], [5.602, 4.932, 5.869], [1.937, 6.441, 5.627], [1.439, 7.58, 9.66], [5.473, 0.71, 6.518], [6.507, 5.411, 11.839], [7.048, 4.171, 7.922], [7.195, 6.932, 11.931], [9.766, 10.467, 7.633], [8.929, 0.489, 10.184], [4.886, 0.308, 13.09], [3.89, 0.974, 10.58], [3.769, 1.908, 9.228], [5.166, 2.639, 8.817], [3.399, 2.976, 15.271], [3.003, 5.303, 5.089], [2.064, 6.485, 7.253], [7.604, 0.894, 11.036], [1.314, 3.121, 13.964], [0.99, 4.528, 8.896], [9.323, 3.003, 13.803], [3.913, 1.186, 6.362], [7.07, 8.263, 10.994], [6.466, 3.468, 9.32], [2.336, 0.386, 12.854], [3.194, 7.198, 11.892], [9.46, 9.825, 6.143], [6.234, 4.719, 10.394], [7.665, 1.368, 7.975], [1.809, 9.397, 5.885], [8.11, 8.026, 9.736], [6.841, 5.403, 6.867], [6.835, 9.361, 7.894], [7.102, 9.836, 11.539], [10.468, 3.65, 9.899], [6.793, 7.977, 8.749], [0.389, 10.054, 5.359], [3.007, 0.001, 5.652], [2.898, 3.459, 13.789], [3.948, 2.685, 5.643], [2.626, 4.519, 8.798], [1.074, 7.456, 8.088], [0.328, 6.162, 5.322], [9.141, 1.09, 8.649], [9.542, 6.713, 6.2], [9.269, 10.39, 13.926], [3.537, 4.511, 7.416], [2.826, 3.124, 9.616], [7.459, 4.38, 12.706], [1.156, 5.721, 11.514], [3.166, 1.264, 7.807], [1.465, 8.93, 7.448], [0.452, 2.853, 11.292], [5.207, 5.632, 12.767], [2.218, 7.992, 5.123], [0.563, 0.699, 15.688], [7.781, 2.953, 13.439], [8.254, 5.712, 6.087], [5.742, 8.079, 10.013], [6.946, 0.243, 7.024], [9.754, 10.211, 15.463], [9.797, 8.934, 23.473], [2.793, 2.437, 21.904], [8.042, 4.841, 23.9], [8.045, 1.027, 22.385], [9.791, 2.439, 21.902], [4.544, 1.027, 22.388], [4.414, 5.288, 18.479], [8.082, 1.589, 19.945], [2.793, 7.685, 21.888], [1.045, 10.079, 23.905], [6.617, 4.174, 18.665], [8.048, 10.083, 23.906], [9.795, 5.158, 22.085], [6.295, 8.936, 23.477], [6.293, 10.412, 22.096], [1.046, 6.273, 22.368], [8.005, 6.15, 16.407], [9.459, 4.351, 18.923], [4.541, 10.083, 23.911], [9.697, 9.843, 18.471], [9.8, 7.685, 21.885], [2.795, 3.69, 23.486], [6.294, 3.694, 23.481], [8.042, 2.397, 23.857], [2.754, 2.558, 19.721], [9.793, 3.692, 23.484], [9.796, 10.412, 22.09], [4.962, 4.964, 16.58], [4.533, 10.486, 17.889], [7.987, 5.617, 18.421], [4.546, 2.395, 23.861], [6.15, 1.538, 18.071], [6.174, 8.057, 19.73], [1.045, 1.026, 22.384], [10.05, 2.562, 19.743], [1.246, 9.018, 19.558], [1.044, 7.637, 23.844], [9.818, 8.224, 19.762], [1.045, 4.835, 23.902], [0.958, 5.296, 18.666], [0.161, 2.067, 17.934], [3.128, 9.452, 16.912], [6.295, 5.159, 22.08], [8.047, 7.643, 23.839], [6.29, 2.438, 21.901], [2.796, 5.156, 22.088], [2.792, 7.83, 19.838], [8.045, 6.276, 22.366], [2.583, 3.986, 18.076], [4.546, 4.84, 23.902], [7.934, 6.622, 20.159], [2.794, 8.934, 23.476], [1.107, 1.252, 20.252], [9.899, 6.686, 15.899], [1.04, 2.392, 23.858], [4.579, 6.559, 20.253], [2.984, 1.369, 18.062], [5.031, 0.574, 15.946], [6.297, 7.688, 21.887], [2.742, 6.51, 18.332], [4.422, 3.794, 19.866], [7.903, 9.178, 19.975], [3.681, 2.662, 12.618], [9.847, 6.891, 18.248], [4.548, 7.642, 23.839], [4.346, 9.084, 19.542], [6.106, 2.583, 19.812], [2.794, 10.41, 22.092], [6.325, 9.375, 18.03], [4.552, 1.275, 20.223], [4.545, 6.274, 22.367], [7.868, 0.086, 18.349], [5.347, 2.794, 16.208], [0.987, 6.587, 20.283], [1.132, 3.831, 20.106], [6.782, 2.568, 14.641], [0.326, 1.434, 12.95], [10.093, 4.816, 12.505], [3.971, 7.297, 14.448], [6.024, 8.8, 14.926], [6.047, 6.76, 18.152], [6.898, 0.14, 14.361], [1.202, 10.477, 17.848], [5.924, 6.871, 15.827], [8.369, 0.167, 16.306], [10.228, 8.708, 15.911], [2.916, 5.057, 13.614], [1.325, 3.003, 16.275], [3.851, 9.549, 14.714], [7.67, 1.545, 12.534], [0.537, 5.119, 16.619], [9.788, 6.274, 14.087]]}, "structure_after_r2SCAN": {"cell_angstrom": [10.5, 10.5, 29.0], "elements": "O O Si O Si O Si O O O O Si O Si O O Si O O O O O O Si O O O O Si O O O Si Si Si O O Si O O Si O Si O O Si Si O O Si O Si Si O Si Si O O O O O O O O O O O Si O O Si Si Hf O O Hf O Hf Hf O O O O O O Hf O Hf O O O O O Hf Hf O Hf Hf O O Hf Hf O O Hf Hf Hf O O Hf O Hf O O O O O O Hf Hf O O O Hf O Hf O O O O O O O O O O O O Hf O O O Hf Hf Dy O O O Dy Dy O O O Dy Y Y O O O Dy Dy O O O", "tags": "11100011000100101010111111001111011110100100110001010000101110011011010122222211221222221121222212211121121121211122221212121121112111112112112111111111111111111111", "positions_angstrom": [[7.08, 2.296, 10.25], [3.255, 5.718, 9.673], [2.282, 6.59, 10.645], [10.055, 2.446, 8.885], [4.059, 4.326, 5.935], [10.076, 6.903, 7.727], [3.84, 6.495, 13.047], [9.302, 4.627, 10.401], [9.13, 8.247, 5.848], [6.52, 6.773, 7.69], [8.006, 0.011, 5.78], [3.754, 1.136, 12.114], [5.602, 4.932, 5.869], [1.937, 6.441, 5.627], [1.454, 7.589, 9.648], [5.473, 0.71, 6.518], [6.611, 5.534, 11.82], [7.048, 4.171, 7.922], [7.336, 7.029, 11.902], [9.766, 10.467, 7.633], [8.95, 0.524, 10.184], [4.967, 0.45, 12.935], [3.894, 0.954, 10.483], [3.763, 1.944, 9.188], [5.15, 2.709, 8.826], [3.387, 3.033, 15.013], [3.003, 5.303, 5.089], [2.064, 6.485, 7.253], [7.639, 0.974, 11.015], [1.343, 3.33, 13.681], [0.992, 4.552, 8.838], [9.398, 3.11, 13.798], [3.913, 1.186, 6.362], [7.15, 8.356, 10.972], [6.454, 3.527, 9.329], [2.421, 0.499, 12.819], [3.294, 7.295, 11.75], [9.46, 9.825, 6.143], [6.254, 4.793, 10.416], [7.665, 1.368, 7.975], [1.809, 9.397, 5.885], [8.145, 8.087, 9.691], [6.841, 5.403, 6.867], [6.835, 9.361, 7.894], [7.134, 9.925, 11.522], [10.468, 3.684, 9.837], [6.793, 7.977, 8.749], [0.389, 10.054, 5.359], [3.007, 0.001, 5.652], [2.942, 3.569, 13.539], [3.948, 2.685, 5.643], [2.623, 4.528, 8.774], [1.074, 7.456, 8.088], [0.328, 6.162, 5.322], [9.141, 1.09, 8.649], [9.542, 6.713, 6.2], [9.292, 10.464, 13.668], [3.537, 4.511, 7.416], [2.803, 3.137, 9.599], [7.555, 4.509, 12.687], [1.302, 5.706, 11.485], [3.166, 1.264, 7.807], [1.465, 8.93, 7.448], [0.447, 2.891, 11.211], [5.368, 5.875, 12.828], [2.218, 7.992, 5.123], [0.558, 0.93, 15.353], [7.867, 3.069, 13.394], [8.254, 5.712, 6.087], [5.789, 8.106, 10.045], [6.946, 0.243, 7.024], [9.782, 10.388, 15.198], [9.827, 9.258, 23.109], [2.823, 2.761, 21.54], [8.072, 5.165, 23.536], [8.076, 1.35, 22.021], [9.821, 2.763, 21.538], [4.574, 1.35, 22.024], [4.435, 5.566, 18.1], [8.117, 1.865, 19.633], [2.823, 8.008, 21.524], [1.075, 10.402, 23.541], [6.686, 4.417, 18.317], [8.078, 10.407, 23.542], [9.825, 5.481, 21.721], [6.326, 9.259, 23.113], [6.324, 10.735, 21.732], [1.076, 6.596, 22.004], [8.088, 6.346, 16.045], [9.49, 4.619, 18.572], [4.572, 10.406, 23.547], [9.742, 10.127, 18.178], [9.83, 8.009, 21.521], [2.825, 4.014, 23.122], [6.324, 4.017, 23.117], [8.073, 2.721, 23.493], [2.781, 2.851, 19.359], [9.823, 4.015, 23.12], [9.826, 10.735, 21.726], [4.982, 5.13, 16.236], [4.551, 10.718, 17.656], [8.018, 5.877, 18.053], [4.576, 2.719, 23.497], [6.185, 1.766, 17.775], [6.221, 8.288, 19.359], [1.075, 1.35, 22.02], [10.068, 2.853, 19.388], [1.29, 9.31, 19.239], [1.075, 7.96, 23.48], [9.869, 8.499, 19.411], [1.075, 5.159, 23.538], [0.989, 5.573, 18.324], [0.162, 2.322, 17.593], [3.126, 9.665, 16.723], [6.325, 5.482, 21.716], [8.078, 7.966, 23.475], [6.32, 2.761, 21.537], [2.827, 5.479, 21.724], [2.828, 8.117, 19.463], [8.076, 6.599, 22.002], [2.594, 4.255, 17.726], [4.576, 5.163, 23.538], [7.946, 6.88, 19.8], [2.824, 9.257, 23.112], [1.144, 1.553, 19.892], [9.971, 6.933, 15.584], [1.07, 2.716, 23.494], [4.613, 6.829, 19.883], [3.032, 1.657, 17.71], [5.071, 0.695, 15.706], [6.327, 8.012, 21.523], [2.768, 6.782, 17.968], [4.462, 4.072, 19.469], [7.944, 9.431, 19.649], [3.734, 2.77, 12.382], [9.876, 7.156, 17.911], [4.578, 7.966, 23.475], [4.403, 9.352, 19.282], [6.144, 2.869, 19.465], [2.825, 10.734, 21.728], [6.354, 9.625, 17.737], [4.568, 1.572, 19.873], [4.575, 6.598, 22.003], [7.896, 0.331, 18.067], [5.305, 2.942, 15.987], [1.028, 6.884, 19.925], [1.154, 4.122, 19.759], [6.82, 2.694, 14.542], [0.37, 1.494, 12.852], [10.165, 4.876, 12.424], [3.906, 7.464, 14.322], [6.021, 8.904, 14.658], [6.086, 6.993, 17.751], [6.898, 0.26, 14.189], [1.233, 10.749, 17.529], [6.009, 6.928, 15.353], [8.398, 0.333, 16.032], [10.341, 8.942, 15.696], [3.066, 5.157, 13.459], [1.319, 3.257, 15.97], [3.849, 9.704, 14.528], [7.76, 1.688, 12.47], [0.574, 5.362, 16.285], [9.888, 6.552, 13.772]]}, "notes_on_the_results": {"known_limit": "Where our DFT code holds a lanthanide's 4f shell in the core, it uses pslibrary's PAW files with an added f projector. That projector was set by agreement with VASP, so a repeat in VASP isn't wholly independent. "}, "run_times": ["melt and quench of 2 cells with the learned potential PET-MAD, 64 runs (164 atoms): 2,912 to 4,964 s each on 4 vCPUs (AMD EPYC, Intel Xeon).", "r²SCAN relaxation in our DFT code, 128 runs (164 atoms): 131 to 1,145 s each on 16 vCPUs (AMD EPYC, Intel Xeon).", "HSE06 single point in our DFT code, 4 runs (164 atoms): 548 to 1,209 s each on 16 vCPUs (AMD EPYC, Intel Xeon)."]}